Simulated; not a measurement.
{"formula": "Cd2OSe", "space_group": "I-42d", "property": "Bader charges", "method": {"name": "r²SCAN, with Bader's analysis of the density", "program": "our DFT code", "known_error": "In our tests on over 100 crystals, our DFT code's and VASP's mean charges of an element differed by 0.01 e in the median, and by about 0.3 e at most, in perchlorates, where our DFT code's match a calculation with all the electrons."}, "notes": ["A Bader charge is not an oxidation state: in a salt it's usually smaller, and in an alloy it also counts how the atoms share the space.", "Our own script averages the atoms' charges, and gives any maximum of the density on a bond between two like atoms of a non-metal or metalloid to those atoms.", "The remaining notes are on the crystal's structure and ground state.", "The gap of an oxide of Zn, Cd, In or tetravalent Sn in r²SCAN is often half the real one."], "structure": {"cell": {"a": 5.609, "c": 10.962}, "sites": [["Cd", "8d", 0.1815, 0.25, 0.125], ["O", "4a", 0, 0, 0], ["Se", "4b", 0, 0, 0.5]], "relaxed_in": "r²SCAN", "starting_structure": "a calculated one from the Alexandria database"}, "values": {"mean_charges_e": {"Cd": 1.02, "O": -1.2, "Se": -0.83}, "mean_basin_volumes_Å3": {"Cd": 19.5, "O": 15.1, "Se": 32.2}}, "ground_state": {"method": "r²SCAN", "program": "our DFT code", "energy_above_hull_meV_per_atom": 84, "magnetic_order": "none"}, "run_times": {"this_property": ["Our DFT code, r²SCAN single point with Bader charges (8 atoms, 245 k-points): 12 s on 4 vCPUs (AMD EPYC)."]}}